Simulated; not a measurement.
{"formula": "Rb2PuSi3O9", "space_group": "P6_3/m", "property": "orbital make-up of the electronic states", "method": {"name": "r²SCAN+U (U = 1 eV on Pu), with Löwdin's projections of the states", "program": "dft", "known_error": "We haven't tested it with a U on an f shell, and without a U another choice of orbitals often changes a share by 10 to 60% of itself, and typically moves a centre by 0.1 eV, or by 0.3 for an early metal's d and 0.7 for a metal's p."}, "notes": ["The DFT code projects the states on free atoms' orbitals, made orthogonal by Löwdin's method, and our own script averages over energy, so counts and shares are approximate.", "A shell's centre is the mean energy of the middle 80% of its filled states, over all its element's atoms, and its marks are the means around their 10% and 90% points. Its count includes its share of the bonds, so a formally empty shell has one too.", "What a shell has below the lowest energy that is counted, as in the 2s bands of N, O and F, is left out, so its count can be short.", "Energies are from the valence-band top, and states are counted down to −12 eV, or −17 for Rb 4p. A shell may have gaps between its marks, so its centre is a mean and needn't be a level. Weight in a distant band can pull a mark far out, and the centre too.", "The U lowers the filled states of the shell that it acts on and raises the empty ones, so these figures depend on its size.", "In reality the 5f states of Pu are much changed by spin–orbit coupling and by correlation, which are left out, so their figures are only a rough guide.", "The shares of the highest filled and the lowest empty state are means over any states that are degenerate with them. Those within 0.3 eV can differ, since a flatter band nearby can outweigh that state.", "The rest of the states lies in shells that aren't named, such as most elements' outer s, or in no orbital, as between the atoms. Most metals' empty p shells aren't projected on, so their neighbours' counts and shares take in part of that weight.", "The d shell of Pu is wide enough to take in part of the neighbours' states, so its weight in the filled states can be too high.", "These states are calculated without spin–orbit coupling, which would split Rb 4p.", "The remaining notes are on the crystal's structure and ground state.", "r²SCAN+U can choose the wrong magnetic order, or give one to a crystal that really has none."], "caution": "The crystal's structure or ground state is in some doubt; see the notes after the results.", "structure": {"cell": {"a": 7.179, "c": 10.64}, "sites": [["Rb", "4f", "1/3", "2/3", 0.0578], ["Pu", "2b", 0, 0, 0], ["Si", "6h", 0.3944, 0.1327, 0.25], ["O", "6h", 0.4919, 0.3949, 0.25], ["O", "12i", 0.0287, 0.7626, 0.6219]], "relaxed_in": "r²SCAN+U (U = 1 eV on Pu)", "starting_structure": "a guess, made by putting other elements into another crystal's structure, and relaxing or resizing it with learned potentials"}, "values": {"filled_shells": {"Rb 4p": {"electrons_per_atom": 6.0, "centre_eV": -9.6, "lower_mark_eV": -9.8, "upper_mark_eV": -9.5}, "Pu 6d": {"electrons_per_atom": 1.4, "centre_eV": -3.58, "lower_mark_eV": -5.9, "upper_mark_eV": -2.0}, "Pu 5f": {"electrons_per_atom": 4.7, "centre_eV": -1.09, "lower_mark_eV": -3.2, "upper_mark_eV": -0.2}, "Si 3p": {"electrons_per_atom": 0.9, "centre_eV": -4.84, "lower_mark_eV": -7.4, "upper_mark_eV": -2.4}, "O 2p": {"electrons_per_atom": 5.1, "centre_eV": -3.04, "lower_mark_eV": -6.3, "upper_mark_eV": -1.3}}, "shares_within_0.3_eV_of_the_valence_band_top_percent": {"Pu 5f": 68, "O 2p": 28, "the rest": 3}, "shares_within_0.3_eV_of_the_conduction_band_bottom_percent": {"Pu 5f": 93, "O 2p": 5, "the rest": 2}, "shares_of_the_highest_filled_state_percent": {"Pu 5f": 69, "O 2p": 28, "the rest": 3}, "shares_of_the_lowest_empty_state_percent": {"Pu 5f": 95, "O 2p": 2, "the rest": 3}, "other_spins_edge_below_the_valence_band_top_eV": 0.91, "other_spins_edge_above_the_conduction_band_bottom_eV": 0.98, "top_and_bottom_have_opposite_spins": false}, "ground_state": {"method": "r²SCAN+U", "program": "dft", "energy_above_hull_meV_per_atom": 0, "magnetic_order": "ferromagnetic", "kind_of_order_is_decided_in_this_method": false}, "notes_on_the_results": {"notes": ["The highest energy at which Rb 4p holds most of the states is −9.47 eV, and the next band begins 1.15 eV above that.", "The remaining notes are on the crystal's structure and ground state.", "The ground state's moments on plutonium are the spins alone, without the orbital moments that spin–orbit coupling brings. The real moments on plutonium, and their order, may be quite different, or they may vanish.", "The magnetic order is undecided, since the lowest states are too close to rank with confidence.", "The gap depends on the order: in r²SCAN+U and on the same k-points, another state, with opposed spins and no net moment, has a gap that is 0.19 eV wider.", "The electrons with a U may settle in several states, and this is the lowest that a search found in this cell."]}, "run_times": {"this_property": ["r²SCAN+U single point with density of states (30 atoms, 48 k-points, 486-point k-mesh for the density of states, spin-polarised): 86 s on 16 vCPUs (Intel Xeon)."]}}